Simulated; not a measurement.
{"material": "P-3m1 Sb₂Te(0001) on P-62m Pt₂Ge(11-21)", "family": "joints between two conductors", "design": {"substrate": "Pt2Ge", "film": "Sb2Te", "fit": 1}, "method": "One abrupt interface between two stoichiometric slabs in vacuum, at 0 K, with the film strained to the substrate. Indices are on the axes of each space group's standard setting. Each crystal was relaxed beforehand in r²SCAN+rVV10 in VASP. The learned potential PET-MAD ranked its faces and endings, and with D3 chose the arrangement, and but for magnetic metals and some other magnets set the film's thinning and inner displacements and each slab's far face, which DFT holds as they are. r²SCAN+rVV10 in our DFT code (PAW, 480 eV, dipole correction) relaxed up to 6 Å on each side of the interface, and the same atoms of each slab alone, for up to three pairs of endings. The values are those of the pair with the highest work of separation less the cost of its two cuts, which is the potential's less what the bare slabs gain in DFT.", "check_against_measurements": {"summary": "The works were compared with published values for 30 pairs. The 6 pairs of solid elements, whose values rest on estimated surface energies, were 0.27 J/m² off (root mean square), but the 24 of a metal on a carbide, nitride or boride, mostly measured as liquid drops and then raised by 28% (the median by which the solid metals' calculated surface energies exceed their liquids' measured surface tensions), were 1.3 J/m² too high on average, and their differences hardly beat predicting none (1.15 against 1.26 J/m²). The work functions of 41 faces, nearly all of elements, were 0.31 eV off, and 0.11 eV too low on average. Works between other compounds, and the distance, are unchecked. About a fifth of the library was added after this comparison: most of its magnets, ordered alloys and semimetals, every crystal of over 24 atoms, and those with Pr, Nd or a noble gas.", "properties": {"work of separation": {"bar": "missed, with an error in a change of 1.18 J/m², against a bar of 0.45 and 1.44 for predicting no change", "least_change_taken_as_resolved": "1.45 J/m²"}, "contact potential": {"bar": "missed, with an error in a change of 0.41 eV, against a bar of 0.30 and 0.82 for predicting no change", "least_change_taken_as_resolved": "0.45 eV"}}}, "warnings": ["Nothing tests how far the two crystals would react in time, or whether this interface could be grown. Other faces, endings or oxygen contents can give very different values."], "caution": "Some of these results are doubtful; see the notes after them.", "substrate": {"formula": "Pt2Ge", "space_group": "P-62m", "lattice_lengths_A": [6.712, 6.712, 3.548], "face": "(11-21)", "cells_in_the_ending": 1, "outer_planes_before_relaxing": "Pt₂Ge₂, Pt₃ at 0.7 Å, PtGe at 1.1 Å, Pt₂Ge₂ at 2.6 Å", "on_the_relaxed_bare_face": "each element's outermost atom lies at a depth of 0.0 Å for Ge and 0.0 Å for Pt", "bare_work_function_eV": 5.24}, "film": {"formula": "Sb2Te", "space_group": "P-3m1", "lattice_lengths_A": [4.316, 4.316, 17.768], "face": "(0001)", "cells_in_the_ending": 1, "outer_planes_before_relaxing": "Sb, Sb at 1.5 Å", "on_the_relaxed_bare_face": "each element's outermost atom lies at a depth of 0.0 Å for Sb and 7.9 Å for Te", "note": "The lattice lengths are the unstrained crystal's, and the bare levels the strained film's.", "bare_work_function_eV": 4.45}, "fit": "7 cells of Sb₂Te(0001) on 2 of Pt₂Ge(11-21), with [1-100] along [1-213], in 113.5 Å² and 153 atoms; the film is strained by +4.5% and −3.7% in the plane and +0.0% along its normal", "values": {"work_of_separation_J_per_m2": 1.31, "shortest_distance_across_A": 2.57, "contact_potential_eV": -0.79}, "standard_errors": {}, "definitions": {"work_of_separation_J_per_m2": "The energy to part the interface into two relaxed slabs, with the film still strained.", "shortest_distance_across_A": "The shortest distance between an atom of the substrate and one of the film.", "contact_potential_eV": "The film's work function less the substrate's, on the bare faces that join."}, "search": ["the learned potential PET-MAD, with D3's dispersion, relaxed 32 placings of 2 pairs of endings, and has a work of separation of 1.43 J/m² for this one", "Pt₂Ge ends, before relaxing and in one cell of its face, in Pt₂Ge₂, Pt₃ at 0.7 Å, PtGe at 1.1 Å, Pt₂Ge₂ at 2.6 Å", "Sb₂Te ends, before relaxing and in one cell of its face, in Sb, Sb at 1.5 Å"], "other_endings": ["in the same DFT with Sb₂Te ending in Te, Sb at 1.7 Å, which ranks 0.37 J/m² behind: contact potential −0.65 eV and work of separation 0.94 J/m², with a bare work function of 4.59 eV for Sb₂Te and Te–Pt nearest across (its joined cell's furthest atom, of Pt, moved 1.24 Å; less sure, for a rearranged joined cell and a rearranged bare slab)"], "bonding": "shortest distance across 2.57 Å (Sb–Pt, the film's atom first); contacts within 1.17 times their covalent radii and 0.7 Å of both atoms' shortest: Sb–Pt 9.7 per nm² at 2.57–2.89 Å", "structure": {"cell_A": [[7.592, 0.0, 0.0], [2.617, 14.956, 0.0], [0.0, 0.0, 43.2]], "symbols": "Ge Pt Pt Pt Pt Pt Pt Ge Ge Ge Pt Pt Pt Pt Pt Pt Ge Ge Ge Pt Pt Pt Pt Pt Pt Ge Ge Ge Pt Pt Pt Pt Pt Pt Ge Ge Ge Pt Pt Pt Pt Pt Pt Ge Ge Ge Pt Pt Pt Pt Pt Pt Ge Ge Ge Pt Pt Pt Pt Pt Pt Ge Ge Ge Pt Pt Pt Pt Pt Pt Ge Ge Ge Pt Pt Pt Pt Pt Pt Ge Ge Ge Pt Pt Pt Pt Pt Pt Ge Ge Te Sb Te Sb Te Sb Sb Sb Sb Te Sb Te Sb Te Sb Sb Sb Sb Te Sb Te Sb Te Sb Sb Sb Sb Te Sb Te Sb Te Sb Sb Sb Sb Te Sb Te Sb Te Sb Sb Sb Sb Te Sb Te Sb Te Sb Sb Sb Sb Te Sb Te Sb Te Sb Sb Sb Sb", "substrate_atoms": 90, "positions_from_the_learned_potential_A": [[1.92, 6.76, 7.59], [3.5, 4.88, 7.87], [0.48, 1.74, 8.14], [8.42, 14.78, 8.14], [5.34, 2.68, 8.15], [8.38, 4.59, 8.56], [2.94, 0.03, 8.55], [5.9, 5.19, 8.2], [2.77, 2.58, 8.2], [6.33, 1.51, 10.02], [1.7, 7.02, 10.15], [6.25, 4.16, 10.45], [3.73, 2.05, 10.45], [3.5, 4.86, 10.6], [6.49, 6.92, 10.95], [0.97, 2.28, 10.95], [5.21, 14.95, 11.09], [8.46, 4.94, 11.1], [4.64, 3.52, 12.39], [6.29, 1.55, 12.55], [4.63, 6.07, 12.93], [2.12, 3.96, 12.93], [1.84, 6.84, 12.99], [3.5, 1.44, 13.32], [6.87, 4.28, 13.32], [0.95, 1.88, 13.54], [6.89, 6.86, 13.48], [3.0, 5.77, 14.88], [4.56, 3.7, 14.97], [1.85, 0.84, 15.63], [8.15, 6.42, 15.54], [6.78, 1.82, 15.49], [1.79, 3.82, 15.72], [5.31, 6.5, 15.65], [6.82, 4.32, 15.96], [4.25, 1.55, 16.08], [0.54, 1.23, 17.67], [3.6, 6.91, 18.25], [7.81, 3.68, 18.22], [5.65, 1.55, 18.2], [5.02, 4.32, 17.96], [8.39, 6.53, 18.35], [2.84, 2.23, 18.14], [6.01, 6.75, 17.98], [2.54, 4.7, 17.88], [3.23, 14.23, 7.59], [4.81, 12.36, 7.87], [1.79, 9.22, 8.14], [7.11, 7.3, 8.14], [6.64, 10.16, 8.15], [9.69, 12.07, 8.56], [4.25, 7.51, 8.55], [7.21, 12.67, 8.2], [4.08, 10.06, 8.2], [7.64, 8.99, 10.02], [3.01, 14.5, 10.15], [7.55, 11.64, 10.45], [5.04, 9.52, 10.45], [4.81, 12.34, 10.6], [7.8, 14.4, 10.95], [2.27, 9.76, 10.95], [3.9, 7.47, 11.09], [9.76, 12.42, 11.1], [5.95, 10.99, 12.39], [7.6, 9.03, 12.55], [5.94, 13.55, 12.93], [3.43, 11.44, 12.93], [3.15, 14.32, 12.99], [4.81, 8.92, 13.32], [8.18, 11.76, 13.32], [2.25, 9.38, 13.51], [8.2, 14.35, 13.49], [4.33, 13.31, 14.89], [5.85, 11.21, 14.93], [3.06, 8.27, 15.55], [9.51, 13.93, 15.54], [8.0, 9.25, 15.44], [3.12, 11.31, 15.71], [6.68, 14.05, 15.62], [8.15, 11.79, 15.91], [5.49, 8.99, 15.91], [1.82, 8.72, 17.63], [5.04, 14.35, 18.2], [9.22, 11.17, 18.15], [6.99, 9.1, 18.09], [6.43, 11.78, 17.85], [9.83, 14.0, 18.36], [4.19, 9.68, 18.03], [7.46, 14.08, 17.93], [3.94, 12.16, 17.88], [3.81, 0.16, 35.61], [7.88, 13.04, 33.95], [6.38, 0.31, 31.98], [3.87, 0.44, 30.07], [7.94, 13.29, 28.38], [6.4, 0.38, 25.82], [3.88, 0.46, 24.32], [7.88, 13.43, 22.18], [6.5, 0.55, 20.63], [2.8, 12.98, 35.61], [4.25, 10.9, 33.95], [5.37, 13.13, 31.98], [2.86, 13.26, 30.07], [4.31, 11.16, 28.38], [5.39, 13.2, 25.82], [2.87, 13.25, 24.31], [4.26, 11.31, 22.09], [5.36, 13.58, 20.69], [3.13, 8.7, 35.61], [4.59, 6.63, 33.95], [5.7, 8.86, 31.98], [3.2, 8.99, 30.07], [4.65, 6.88, 28.38], [5.72, 8.93, 25.82], [3.2, 8.96, 24.23], [4.83, 6.92, 21.87], [5.64, 9.31, 20.37], [6.76, 10.84, 35.61], [8.21, 8.76, 33.95], [9.33, 10.99, 31.98], [6.83, 11.12, 30.07], [8.27, 9.02, 28.38], [9.35, 11.07, 25.82], [6.85, 11.1, 24.29], [8.2, 9.08, 22.11], [9.28, 11.32, 20.72], [3.47, 4.43, 35.61], [4.92, 2.35, 33.95], [6.04, 4.58, 31.98], [3.54, 4.71, 30.07], [4.98, 2.61, 28.38], [6.06, 4.66, 25.82], [3.54, 4.72, 24.27], [5.1, 2.67, 22.19], [6.32, 4.6, 20.35], [7.1, 6.57, 35.61], [0.96, 4.49, 33.95], [2.08, 6.72, 31.98], [7.16, 6.85, 30.07], [1.02, 4.75, 28.38], [2.1, 6.79, 25.82], [7.16, 6.83, 24.28], [1.16, 4.75, 22.14], [2.16, 7.0, 20.64], [7.43, 2.29, 35.61], [1.29, 0.22, 33.95], [2.41, 2.45, 31.98], [7.5, 2.58, 30.07], [1.36, 0.47, 28.38], [2.43, 2.52, 25.82], [7.51, 2.6, 24.34], [1.35, 0.6, 22.26], [2.62, 2.64, 20.71]], "relaxed_positions_A": [[1.92, 6.76, 7.59], [3.5, 4.88, 7.87], [0.48, 1.74, 8.14], [8.42, 14.78, 8.14], [5.34, 2.68, 8.15], [8.38, 4.59, 8.56], [2.94, 0.03, 8.55], [5.9, 5.19, 8.2], [2.77, 2.58, 8.2], [6.33, 1.51, 10.02], [1.7, 7.02, 10.15], [6.25, 4.16, 10.45], [3.73, 2.05, 10.45], [3.5, 4.86, 10.6], [6.49, 6.92, 10.95], [0.97, 2.28, 10.95], [5.21, 14.95, 11.09], [8.46, 4.94, 11.1], [4.64, 3.52, 12.39], [6.29, 1.55, 12.55], [4.63, 6.07, 12.93], [2.12, 3.96, 12.93], [1.84, 6.84, 12.99], [3.5, 1.44, 13.32], [6.87, 4.28, 13.32], [0.96, 1.88, 13.52], [6.87, 6.86, 13.45], [2.94, 5.68, 14.86], [4.52, 3.62, 14.96], [1.83, 0.77, 15.57], [8.1, 6.29, 15.48], [6.74, 1.71, 15.47], [1.76, 3.69, 15.73], [5.24, 6.37, 15.71], [6.77, 4.22, 15.93], [4.25, 1.43, 16.03], [0.6, 1.18, 17.65], [3.54, 6.86, 18.17], [7.77, 3.62, 18.16], [5.71, 1.49, 18.16], [4.99, 4.29, 17.93], [8.36, 6.48, 18.29], [2.91, 2.17, 18.12], [5.97, 6.75, 18.05], [2.5, 4.64, 17.87], [3.23, 14.23, 7.59], [4.81, 12.36, 7.87], [1.79, 9.22, 8.14], [7.11, 7.3, 8.14], [6.64, 10.16, 8.15], [9.69, 12.07, 8.56], [4.25, 7.51, 8.55], [7.21, 12.67, 8.2], [4.08, 10.06, 8.2], [7.64, 8.99, 10.02], [3.01, 14.5, 10.15], [7.55, 11.64, 10.45], [5.04, 9.52, 10.45], [4.81, 12.34, 10.6], [7.8, 14.4, 10.95], [2.27, 9.76, 10.95], [3.9, 7.47, 11.09], [9.76, 12.42, 11.1], [5.95, 10.99, 12.39], [7.6, 9.03, 12.55], [5.94, 13.55, 12.93], [3.43, 11.44, 12.93], [3.15, 14.32, 12.99], [4.81, 8.92, 13.32], [8.18, 11.76, 13.32], [2.25, 9.38, 13.49], [8.19, 14.35, 13.48], [4.28, 13.22, 14.87], [5.84, 11.12, 14.94], [3.05, 8.21, 15.48], [9.44, 13.79, 15.49], [7.95, 9.14, 15.41], [3.1, 11.19, 15.71], [6.6, 13.93, 15.62], [8.14, 11.65, 15.89], [5.5, 8.85, 15.87], [1.81, 8.69, 17.58], [5.06, 14.29, 18.17], [9.25, 11.13, 18.15], [6.99, 9.06, 18.06], [6.45, 11.73, 17.8], [9.83, 13.95, 18.32], [4.2, 9.62, 17.97], [7.48, 14.02, 17.91], [3.95, 12.1, 17.84], [3.86, 0.18, 35.68], [7.93, 13.06, 34.02], [6.43, 0.33, 32.06], [3.93, 0.46, 30.14], [7.99, 13.32, 28.46], [6.45, 0.41, 25.89], [3.93, 0.48, 24.39], [7.87, 13.47, 22.16], [6.48, 0.6, 20.6], [2.85, 13.0, 35.68], [4.3, 10.92, 34.02], [5.42, 13.15, 32.06], [2.92, 13.28, 30.14], [4.36, 11.18, 28.46], [5.44, 13.23, 25.89], [2.93, 13.27, 24.38], [4.27, 11.35, 22.04], [5.35, 13.64, 20.68], [3.19, 8.72, 35.68], [4.64, 6.65, 34.02], [5.76, 8.88, 32.06], [3.25, 9.01, 30.14], [4.7, 6.91, 28.46], [5.78, 8.95, 25.89], [3.25, 8.98, 24.31], [4.9, 6.97, 21.83], [5.67, 9.35, 20.32], [6.81, 10.86, 35.68], [8.27, 8.79, 34.02], [9.38, 11.02, 32.06], [6.88, 11.15, 30.14], [8.33, 9.04, 28.46], [9.41, 11.09, 25.89], [6.92, 11.12, 24.35], [8.2, 9.11, 22.09], [9.28, 11.36, 20.71], [3.52, 4.45, 35.68], [4.98, 2.38, 34.02], [6.09, 4.61, 32.06], [3.59, 4.74, 30.14], [5.04, 2.63, 28.46], [6.12, 4.68, 25.89], [3.57, 4.74, 24.33], [5.17, 2.73, 22.19], [6.34, 4.6, 20.27], [7.15, 6.59, 35.68], [1.01, 4.51, 34.02], [2.13, 6.74, 32.06], [7.22, 6.87, 30.14], [1.07, 4.77, 28.46], [2.15, 6.82, 25.89], [7.22, 6.86, 24.37], [1.22, 4.78, 22.05], [2.24, 7.03, 20.57], [7.49, 2.31, 35.68], [1.35, 0.24, 34.02], [2.47, 2.47, 32.06], [7.56, 2.6, 30.14], [1.41, 0.5, 28.46], [2.49, 2.54, 25.89], [7.55, 2.63, 24.41], [1.34, 0.67, 22.24], [2.7, 2.65, 20.69]], "largest_force_eV_per_A": 0.062}, "notes_on_the_results": {"warnings": ["Sb₂Te has few states at its Fermi level, which its faces, strain or doping can therefore move, and it's calculated without spin–orbit coupling.", "The joined cell has rearranged, moving an atom of Pt in Pt₂Ge by 1.7 Å, and another search could end elsewhere.", "Alone, the slab of Pt₂Ge has rearranged, moving an atom of Pt by 1.6 Å, much as in the joined cell. Its bare levels are that slab's, and the work is measured against it."]}, "run_times": ["structure search with the learned potential PET-MAD and D3 (153 atoms): 352 s on 16 vCPUs (Intel Xeon).", "r²SCAN+rVV10 relaxation of a slab in our DFT code, 5 runs (63 to 153 atoms): 57 to 620 s each on 16 vCPUs (AMD EPYC).", "r²SCAN+rVV10 single point of a slab in our DFT code, 3 runs (90 to 153 atoms): 175 to 933 s each on 60 vCPUs (Intel Xeon).", "r²SCAN+rVV10 single point of a slab in our DFT code, 2 runs (63 atoms): 140 to 172 s each on 16 vCPUs (AMD EPYC)."]}